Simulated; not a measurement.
{"formula": "C16H16CdN6O8", "space_group": "P-1", "property": "Seebeck coefficient against doping and temperature", "of": {"carriers": "holes"}, "method": {"name": "Boltzmann equation at a constant relaxation time, on HSE06's bands with spin–orbit coupling, as our own script fitted them to its levels and r²SCAN's", "program": "The DFT code and BoltzTraP2 26.3.1", "known_error": "In our only tests with gaps over 1 eV in r²SCAN, on three oxides and TiCoSb, whose gaps reach 2.2 eV, it fell short of all 14 measured coefficients, typically by a third. Our checks add no k-points between the lines that a note describes, so a value can occasionally be off by several times what they show, above all where many bands cross near an edge, as in a supercell."}, "notes": ["Each mass is that of one parabolic band with as many holes and the same conductivity or Seebeck coefficient.", "While one sign of carrier conducts, the coefficient depends on how the relaxation time changes with energy, and not on its length. The second set of values has scattering in proportion to the density of states, which in doped crystals missed measurements by more, nearly always falling short, and sometimes had the wrong sign.", "The highest power factor is sought among the dopings of 10¹⁷ to 10²¹ per cm³ that give the coefficient the carriers' own sign, and leave the Fermi level within 0.5 eV of the gap.", "Doping only moves the Fermi level in the static crystal's bands, which is crude at 10²¹ per cm³. Phonon drag and polarons are left out, and whether the crystal can be so doped or so heated isn't calculated.", "The remaining notes are on the crystal's structure and ground state.", "The gap in r²SCAN+rVV10 is typically 20 to 30% too narrow, by our tests."], "caution": "Some of these results are doubtful; see the notes after them.", "structure": {"cell": {"a": 7.107, "b": 7.577, "c": 8.949, "alpha": 80.71, "beta": 80.33, "gamma": 64.88}, "sites": [["Cd", "1a", 0, 0, 0], ["C", "2i", 0.0873, 0.6775, 0.7682], ["C", "2i", 0.1607, 0.4947, 0.7148], ["C", "2i", 0.2473, 0.5431, 0.9877], ["C", "2i", 0.281, 0.3303, 0.8052], ["C", "2i", 0.3243, 0.3564, 0.9441], ["C", "2i", 0.3537, 0.1215, 0.7753], ["C", "2i", 0.4598, 0.8347, 0.4795], ["C", "2i", 0.4625, 0.1524, 0.3756], ["O", "2i", 0.0204, 0.1733, 0.6005], ["O", "2i", 0.1983, 0.8523, 0.2036], ["O", "2i", 0.2729, 0.5787, 0.349], ["O", "2i", 0.3076, 0.0112, 0.8806], ["N", "2i", 0.1282, 0.7018, 0.9023], ["N", "2i", 0.1487, 0.7508, 0.3195], ["N", "2i", 0.4712, 0.0529, 0.648], ["H", "2i", 0.0069, 0.1903, 0.2983], ["H", "2i", 0.1215, 0.4843, 0.6057], ["H", "2i", 0.2818, 0.5677, 0.0938], ["H", "2i", 0.2889, 0.8986, 0.4939], ["H", "2i", 0.2918, 0.2234, 0.3859], ["H", "2i", 0.4195, 0.2319, 0.0163], ["H", "2i", 0.4742, 0.7762, 0.7218], ["H", "2i", 0.483, 0.3173, 0.5425]], "relaxed_in": "r²SCAN+rVV10", "starting_structure": "a measured one from the Crystallography Open Database"}, "values": {"net_doping_per_cm3": [1e+18, 1e+19, 1e+20, 1e+21], "seebeck_coefficient_microvolt_per_K": {"300 K": [708, 510, 310, 100], "600 K": [725, 526, 326, 112], "900 K": [734, 535, 336, 124]}, "seebeck_coefficient_with_scattering_by_density_of_states_microvolt_per_K": {"300 K": [698, 500, 302, 97], "600 K": [725, 526, 326, 115], "900 K": [736, 537, 337, 127]}, "seebeck_coefficient_by_axis_microvolt_per_K": {"best conducting": {"300 K": [712, 514, 314, 103], "600 K": [726, 528, 328, 113], "900 K": [733, 535, 335, 122]}, "second": {"300 K": [689, 490, 291, 79], "600 K": [713, 514, 315, 102], "900 K": [732, 534, 334, 127]}, "third": {"300 K": [681, 482, 283, 79], "600 K": [718, 520, 321, 115], "900 K": [747, 548, 350, 149]}}, "conductivity_over_relaxation_time_1e18_per_ohm_m_s": {"300 K": [0.007, 0.07, 0.69, 6.0], "600 K": [0.0048, 0.048, 0.47, 3.9], "900 K": [0.0034, 0.034, 0.33, 2.7]}, "conductivity_over_relaxation_time_by_axis_1e18_per_ohm_m_s": {"best conducting": {"300 K": [0.018, 0.18, 1.8, 16], "600 K": [0.013, 0.13, 1.2, 10], "900 K": [0.0089, 0.089, 0.87, 7.2]}, "second": {"300 K": [0.002, 0.02, 0.19, 1.5], "600 K": [0.0012, 0.012, 0.12, 0.91], "900 K": [0.00081, 0.0081, 0.08, 0.64]}, "third": {"300 K": [0.0011, 0.011, 0.11, 0.78], "600 K": [0.00067, 0.0067, 0.065, 0.52], "900 K": [0.00048, 0.0048, 0.047, 0.39]}}, "fermi_level_below_the_valence_band_top_eV": {"300 K": [-0.16, -0.1, -0.04, 0.04], "600 K": [-0.36, -0.25, -0.12, 0.01], "900 K": [-0.58, -0.4, -0.22, -0.02]}, "conductivity_mass_in_electron_masses": {"300 K": [4.0, 4.0, 4.1, 4.7], "600 K": [5.9, 5.9, 6.0, 7.2], "900 K": [8.3, 8.3, 8.5, 10]}, "seebeck_mass_in_electron_masses": {"300 K": [5.3, 5.3, 5.1, 3.6], "600 K": [3.0, 3.0, 2.9, 2.1], "900 K": [2.1, 2.1, 2.1, 1.6]}, "highest_power_factor_over_relaxation_time_1e10_W_per_m_K2_s": {"300 K": 9.3, "600 K": 7.3, "900 K": 5.6}, "doping_at_that_power_factor_per_cm3": {"300 K": 4e+20, "600 K": 4e+20, "900 K": 4e+20}, "seebeck_coefficient_at_that_power_factor_microvolt_per_K": {"300 K": 191, "600 K": 203, "900 K": 205}, "gap_of_these_bands_eV": 4.28}, "ground_state": {"method": "r²SCAN+rVV10", "program": "dft", "energy_above_hull_meV_per_atom": 371, "magnetic_order": "none"}, "notes_on_the_results": {"notes": ["The bands are r²SCAN's, corrected by a fit to HSE06's own levels at 49 k-points. Near the edges the fit misses a point that is left out of it by about 11 meV, on average.", "The bands have a gap of 4.28 eV, against a gap of 3.21 eV in r²SCAN with spin–orbit coupling.", "Within 0.3 eV of their top, the valence bands have maxima at the zone-boundary point k = (0.5, 0.5, 0.5) (one valley). Here k is in the reciprocal axes of the conventional cell. Valleys with a barrier of under 15 meV between them count as one. Where two bands cross, the interpolation can make the crossing look like a valley.", "The sums count the calculated bands' states within 1.2 eV of the band edges, with BoltzTraP2's limit on the Fermi function's argument (fd._FD_XMAX) set to 60. For the second set, our script finds the mean squared velocity at each energy in bins of 0.005 meV, on up to eight randomly shifted k-meshes.", "BoltzTraP2 interpolated the bands from 1,298 k-points that symmetry leaves distinct, and misses further points near the edges by about 1 meV. The crystal's lattice planes lie up to 8.8 Å apart, so each k-point near a band edge was put on a line of 16 across the zone, at right angles to those planes. As a check, the sums were repeated with lines of half as many, and with a Fourier series that is smoother from one line to the next, each time with other random shifts. That changes the given tables of Seebeck coefficients and conductivities by 1% or less, with a coefficient's size taken as at least 86 μV/K and at most 500.", "The values without an axis are for grains of all orientations side by side. In so low a symmetry the axes are the conductivity's principal ones, which are found anew at each doping and temperature. It can conduct under 5% as well along the third as it does at best, so the coefficient there is of little use."]}, "run_times": {"this_property": ["r²SCAN single point, 2 runs (47 atoms): 7 s (24 k-points) and 18 s (100 k-points) on 16 vCPUs (AMD EPYC).", "r²SCAN single point with band energies, 2 runs (47 atoms, 24 k-points): 14 s (bands at 45 k-points) and 25 s (bands at 91 k-points) on 16 vCPUs (AMD EPYC).", "r²SCAN+SOC single point with band energies, 5 runs (47 atoms, 24 k-points): from 10 s (bands at 7 k-points) to 77 s (bands at 66 k-points) on 16 vCPUs, summing to 4.6 min.", "Gaussian-process model of a hybrid's correction to the bands, 4 runs: 1 s each on 4 vCPUs (AMD EPYC), summing to 4 s.", "HSE06+SOC single point with band energies, 6 runs (47 atoms, 12 k-points, light settings): from 97 s (bands at 6 k-points) to 2.6 min (bands at 9 k-points) on 32 vCPUs (Intel Xeon), summing to 12 min.", "r²SCAN+SOC single point with band energies, 14 runs (47 atoms, 24 k-points): from 46 s (bands at 81 k-points) to 4.2 min (bands at 82 k-points) on 16 vCPUs (Intel Xeon), summing to 34 min.", "BoltzTraP2, band interpolation and Boltzmann transport, 3 runs (47 atoms, 14 bands): from 22 s (650 irreducible k-points) to 38 s (1,298 irreducible k-points) on 4 vCPUs (AMD EPYC), summing to 93 s.", "BoltzTraP2, band interpolation and search for valleys (47 atoms, 14 bands, 167 irreducible k-points): 4 s on 4 vCPUs (AMD EPYC).", "Together these used 17 vCPU-hours."]}}